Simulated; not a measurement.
{"formula": "C18S2F10", "space_group": "P-1", "property": "effective masses", "method": {"name": "r²SCAN+rVV10 without spin–orbit coupling or phonons, as the bare bands' conductivity masses, averaged over each edge's carriers at 300 K", "program": "The DFT code and BoltzTraP2 26.3.1"}, "notes": ["A carrier's mass is the harmonic mean over directions.", "The distance to the next band is the least at one k-point, among the states within 0.1 eV of the edge.", "Values are capped at 50 mₑ. A heavier mass is only rough, and the interpolation's noise can make it far too light.", "Coordinates of k are in the reciprocal axes of the conventional cell.", "The remaining notes are on the crystal's structure and ground state.", "In a crystal of molecules, the gap in r²SCAN+rVV10 was typically 35 to 45% narrower than by G₀W₀ in our tests."], "caution": "Some of these results are doubtful; see the notes after them.", "values": {"electron_mass_mₑ": 2.9, "electron_masses_by_direction_mₑ": {"at 10° from [1−10]": 1.4, "at 11° from [110]": 3.3, "normal to the ab plane": 40}, "electron_density_of_states_mass_mₑ": 3.0, "effective_density_of_conduction_states_at_300_K_per_cm3": 1.3e+20, "conduction_bottom_at": "Γ", "distance_to_the_next_conduction_band_eV": 0.45, "hole_mass_mₑ": 5.1, "hole_masses_by_direction_mₑ": {"at 15° from the normal to the ac plane": 2.1, "at 15° from a": 9.0, "normal to the ab plane": "over 50"}, "hole_density_of_states_mass_mₑ": 5.9, "effective_density_of_valence_states_at_300_K_per_cm3": 3.6e+20, "valence_top_at": "zone-boundary point k = (0, 0, 0.5)", "distance_to_the_next_valence_band_eV": 0.01}, "structure": {"cell": {"a": 7.569, "b": 7.689, "c": 12.99, "alpha": 84.34, "beta": 87.32, "gamma": 70.19}, "sites": [["C", "2i", 0.0176, 0.317, 0.0335], ["C", "2i", 0.066, 0.6008, 0.0595], ["C", "2i", 0.0869, 0.4149, 0.0961], ["C", "2i", 0.1396, 0.205, 0.617], ["C", "2i", 0.1625, 0.0217, 0.6527], ["C", "2i", 0.1767, 0.3664, 0.1957], ["C", "2i", 0.2091, 0.3101, 0.6735], ["C", "2i", 0.2175, 0.5184, 0.229], ["C", "2i", 0.228, 0.2019, 0.2607], ["C", "2i", 0.2526, 0.9444, 0.745], ["C", "2i", 0.2985, 0.2329, 0.7659], ["C", "2i", 0.3037, 0.5065, 0.3225], ["C", "2i", 0.3165, 0.1893, 0.3533], ["C", "2i", 0.3229, 0.0475, 0.8043], ["C", "2i", 0.3551, 0.3409, 0.3845], ["C", "2i", 0.4134, 0.0041, 0.9038], ["C", "2i", 0.4497, 0.1602, 0.9355], ["C", "2i", 0.4677, 0.8436, 0.9712], ["S", "2i", 0.1507, 0.7156, 0.143], ["S", "2i", 0.3803, 0.3538, 0.8469], ["F", "2i", 0.0295, 0.1405, 0.0602], ["F", "2i", 0.0484, 0.2788, 0.5296], ["F", "2i", 0.0953, 0.9214, 0.5981], ["F", "2i", 0.1844, 0.4865, 0.6404], ["F", "2i", 0.1971, 0.0504, 0.2362], ["F", "2i", 0.2664, 0.7692, 0.7746], ["F", "2i", 0.3361, 0.6533, 0.3534], ["F", "2i", 0.3656, 0.0309, 0.4138], ["F", "2i", 0.4402, 0.3247, 0.4737], ["F", "2i", 0.4451, 0.6868, 0.9474]], "relaxed_in": "r²SCAN+rVV10", "starting_structure": "a measured one from the Crystallography Open Database"}, "ground_state": {"method": "r²SCAN+rVV10", "program": "dft", "energy_above_hull_meV_per_atom": 278, "magnetic_order": "none"}, "notes_on_the_results": {"notes": ["The valence band comes within 0.02 eV of its top at Γ too.", "Holes, whose edge lies at the zone-boundary point k = (0, 0, 0.5): 2.14 mₑ at 15° from the normal to the ac plane, 9.02 at 15° from a and 100 normal to the ab plane, with a harmonic mean of 5.10. Their band comes within 0.02 eV of that edge at Γ, where the gap counts as direct. Their density-of-states mass, with all bands and valleys, is 5.87 mₑ. At the edge's own wavevector, the next band lies 0.19 eV lower. Among the states within 0.1 eV of the edge, that vertical distance falls to about 0.01 eV."], "on_the_method": {"known_error": "We have no test on crystals of molecules or on bands as narrow as its holes', whose masses depend strongly on the functional, and whose real carriers often hop as small polarons."}}, "run_times": {"this_property": ["r²SCAN+rVV10 single point with band energies, 5 runs (60 atoms, 18 k-points): from 26 s (bands at 46 k-points) to 3.1 min (bands at 320 k-points) on 16 vCPUs (Intel Xeon), summing to 10 min.", "BoltzTraP2, band interpolation and Boltzmann transport (60 atoms, 4 bands, 384 irreducible k-points): 4 s on 4 vCPUs (AMD EPYC).", "Together these used 2.7 vCPU-hours."]}}